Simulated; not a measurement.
{"formula": "Ag2GeSiTe4", "space_group": "Fmm2", "property": "Pockels effect", "method": {"name": "r²SCAN perturbation theory for χ⁽²⁾, the Raman tensors and the Born charges, and r²SCAN+rVV10 finite displacements for the vibrations at Γ, in a clamped cell at 0 K and at low optical frequency", "program": "The DFT code, with our own scripts for combining those by Veithen, Gonze and Ghosez's formula", "known_error": "The error of these figures isn't known, since our tests against measurement counted no such run."}, "notes": ["If spin–orbit coupling, which this response leaves out, makes the real gap narrower than r²SCAN's is without it, the electrons' response is probably larger, and if it closes or inverts the gap these values don't hold.", "The remaining notes are on the crystal's structure and ground state.", "The ground state's two gaps alone don't show whether spin–orbit coupling has inverted the bands.", "r²SCAN+rVV10 puts Cu's and Ag's filled d levels too high, so such a compound's gap is typically 0.6 to 1.1 eV too narrow, and can close."], "caution": "Some of these results are doubtful; see the notes after them.", "structure": {"cell": {"a": 8.201, "b": 9.843, "c": 11.857}, "sites": [["Ag", "8b", 0.25, 0.25, 0], ["Ge", "4a", 0, 0, 0.2319], ["Si", "4a", 0, 0, 0.7604], ["Te", "8c", 0, 0.2222, 0.6589], ["Te", "8d", 0.2497, 0, 0.8922]], "relaxed_in": "r²SCAN+rVV10", "starting_structure": "a calculated one from the Alexandria database"}, "values": {"largest_r_pm_per_V": null, "largest_n3r_pm_per_V": null, "largest_n3r_over_the_permittivity_along_the_field_pm_per_V": null}, "ground_state": {"method": "r²SCAN+rVV10", "program": "dft", "energy_above_hull_meV_per_atom": 72, "magnetic_order": "none"}, "notes_on_the_results": {"notes": ["This run failed a check, so its figures are only in these notes, as calculated, and aren't given as values. In r²SCAN+rVV10 the gap is only 0.14 eV, under our limit of 0.3 eV, below which a response of third order may be far off. In r²SCAN+rVV10 the least direct gap is only 0.22 eV, under our limit of 0.7 eV, below which a response of third order depends strongly on the gap, and may not be converged. In r²SCAN+rVV10 the least direct gap is only 0.22 eV, under our limit of 0.3 eV, below which the response to a field may not be converged.", "The electrons' response keeps r²SCAN's own gap, which is about 0.2 eV on its k-mesh, though a mesh can miss the band edges. The cell is clamped, as above its acoustic resonances, so the part that a piezoelectric strain adds is left out.", "r in pm/V, with its electrons' and its ions' parts in brackets, and x, y and z along a, b and c: r₄₂ = +12.8 (+7.31, +5.50), r₂₃ = +3.25 (+2.86, +0.39), r₅₁ = +1.28 (+0.28, +1.00), r₃₃ = −0.91 (−0.42, −0.49), r₁₃ = −0.57 (+0.26, −0.83), and symmetry gives the rest.", "The largest coefficient for any polarisation of the light and direction of the field is 12.9 pm/V, for light polarised at θ = 45° from z and φ = 90° from x, and a field at θ = 85° from z and φ = 90° from x. The clamped permittivity along that field is 39.1.", "Of that coefficient, taken as positive, the electrons give +7.40 pm/V and the ions +5.47. The ions' largest part comes from the vibration at 114 cm⁻¹ (+4.12 pm/V, with its kinetic energy 77% on Ge and 23% on Te).", "The electrons' refractive index n at low frequency is 3.133 for light polarised along a, 4.853 along b and 3.035 along c. A field E changes the refractive index n by −n³rE/2.", "The product n³r reaches 802 pm/V, for light polarised at θ = 64° from z and φ = 90° from x, and a field at θ = 76° from z and φ = 90° from x. There n is 4.263 and r is 10.4 pm/V, of which the electrons give +6.11 pm/V and the ions +4.24. The ions' largest part comes from the vibration at 114 cm⁻¹ (+3.15 pm/V, with its kinetic energy 77% on Ge and 23% on Te).", "The ratio of n³r to the clamped permittivity along the field reaches 37.0 pm/V, for light polarised at θ = 79° from z and φ = 90° from x, and a field at θ = 12° from z and φ = 90° from x. There n is 4.718, the clamped permittivity is 11.4, and r is 4.02 pm/V, of which the electrons give +3.25 pm/V and the ions +0.78. The ions' largest parts come from the vibrations at 107 cm⁻¹ (+1.29 pm/V, with its kinetic energy 55% on Ag and 45% on Te) and 99 cm⁻¹ (−0.60 pm/V, with 84% on Te and 12% on Ag)."]}, "run_times": {"this_property": ["r²SCAN DFPT Raman tensors and χ⁽²⁾ with their ground state (8 atoms, 4×4×4 k-mesh, 7×7×7 k-mesh for the density and further k-points of its own for the field's response): 3.7 h on 16 vCPUs (Intel Xeon).", "r²SCAN+rVV10 finite-difference Γ-point phonons with their ground state (8 atoms, 192 k-points): 2.9 min on 16 vCPUs (Intel Xeon).", "r²SCAN DFPT permittivity and Born charges with their ground state (8 atoms, 192 k-points, 864-point k-mesh for the density and further k-points of its own for the field's response): 12 min on 16 vCPUs (Intel Xeon).", "Together these used 63 vCPU-hours."]}}